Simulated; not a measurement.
{"formula": "SrNiSi", "space_group": "Pnma", "property": "electric field gradients and quadrupole couplings", "method": {"name": "r²SCAN", "program": "our DFT code", "known_error": "In our tests on 74 crystals, 83 quadrupole couplings of various elements lay typically 10% from the measured ones, and within 25% four times in five, though small ones can be far off."}, "notes": ["The gradients are for atoms at rest. Vzz is the tensor's principal value of largest size. A coupling is the size of eQVzz/h, for the isotope's tabulated quadrupole moment Q (Stone, IAEA, INDC(NDS)-0833, 2021).", "The gradient at Ni is less sure than the known error says. In our repeats of gradients over 0.3 × 10²¹ V/m² that passed our other checks, our DFT code's and VASP's sizes differed by over a quarter at 17 of 48 sites of Ni and 12 of 44 of Ir, against 4% of all others."], "caution": "Some of these results are doubtful; see the notes after them.", "values": {"sites": {"Sr": {"Vzz_1e21_V_per_m2": -4.43, "asymmetry": 0.75, "isotope": "87Sr", "quadrupole_coupling_size_MHz": 32.6, "highest_NQR_line_MHz": 5.18}, "Ni": {"Vzz_1e21_V_per_m2": -3.17, "asymmetry": 0.71, "Vzz_axis": "along b", "isotope": "61Ni", "quadrupole_coupling_size_MHz": 12.4, "highest_NQR_line_MHz": 6.71}, "Si": {"Vzz_1e21_V_per_m2": -4.93, "asymmetry": 0.81}}}, "structure": {"cell": {"a": 5.713, "b": 4.074, "c": 11.338}, "sites": [["Sr", "4c", 0.1172, 0.25, 0.146], ["Ni", "4c", 0.0991, 0.25, 0.4545], ["Si", "4c", 0.3732, 0.25, 0.8792]], "relaxed_in": "r²SCAN", "starting_structure": "a guess, made by putting other elements into another crystal's structure, and relaxing or resizing it with learned potentials"}, "ground_state": {"method": "r²SCAN", "program": "our DFT code", "energy_above_hull_meV_per_atom": 13, "magnetic_order": "none"}, "notes_on_the_results": {"notes": ["By Löwdin's projections, Ni's d orbitals hold 8.90 electrons, and dxy + dx²−y² − (dxz + dyz)/2 − dz² is +0.15, with z along the axis of Vzz. These counts move charge from anions to cations, so they compare only between sites with like neighbours, and to about 0.03 electron. A positive imbalance makes Vzz more positive, but uneven p orbitals, which aren't counted, often outweigh it.", "At Sr and Si, a coarser mesh of k-points may change the gradient by up to a quarter, or by 0.04 × 10²¹ V/m² where it is small.", "Where the asymmetry is near 1, Vzz's sign and axis say little.", "The remaining notes are on the crystal's structure and ground state.", "The crystal lies 13 meV per atom above another structure of this formula, one built by analogy with a form of SrPdSi, in space group P2_13."]}, "run_times": {"this_property": ["Our DFT code, r²SCAN single point with electric field gradients (12 atoms, 704 k-points): 30 s on 16 vCPUs (Intel Xeon).", "Our DFT code, r²SCAN single point with electric field gradients (12 atoms, 324 k-points): 46 s on 4 vCPUs (Intel Xeon).", "Our DFT code, r²SCAN single point (12 atoms, 324 k-points): 72 s on 4 vCPUs (Intel Xeon).", "Together these used 16 vCPU-minutes."]}}